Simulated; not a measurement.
{"formula": "Rh2VTe6", "space_group": "C2/m", "property": "one free layer's structure and bands, and the energy to peel it off the crystal", "method": {"name": "r²SCAN+rVV10, with HSE06 for the gap that is marked so", "program": "dft", "known_error": "Layers with moments or a Hubbard U are all but untested against measurement, and in our tests of r²SCAN+rVV10 on others its exfoliation energies lay within the wide scatter of measurements for three crystals and 35% under the one measurement for a fourth, the gaps of 11 monolayers were on average a fifth narrower than tunnelling spectra give on a substrate (which itself narrows them), and the ionisation energies of three dichalcogenides were within 0.15 eV of the usual values on a substrate, so that with the narrow gaps their affinities came out 0.4 to 0.6 eV too large, while wide-gap BN's ionisation energy was 1.5 eV too small. Those tests were all without HSE06."}, "notes": ["Energies are for each Å² that the layer has in the crystal.", "The gap is called direct or indirect in the zone of the layer's magnetic cell.", "Here k is in the reciprocal vectors of the layer's cell.", "The layer's other figures leave out spin–orbit coupling.", "The free layer keeps the order of spins that it has within the crystal, and no other was tried.", "The crystal's spins or orbitals distort it. The bulk structure given here averages that out, but the layer keeps it, and its strain and contacts are counted from the distorted crystal.", "The shortest contact between the crystal's layers is Te–Te.", "The layer was relaxed with about 14 Å of vacuum between its images, keeping its symmetry, and wasn't tested for distortions or unstable vibrations. Its cell is converged to about 0.3% by its stress, with any steps made between relaxations in fixed cells.", "The space group and the ground state are the bulk crystal's, as are the sizes of the errors in the later notes, though their warnings about the method hold for the layer too.", "The remaining notes are on the crystal's structure and ground state.", "r²SCAN+rVV10 can give a metal moments that are too large, or that the real one lacks, and can choose the wrong order."], "caution": "Some of these results are doubtful; see the notes after them.", "values": {"exfoliation_energy_meV_per_Å2": 23.0, "exfoliation_energy_meV_per_atom": 91, "exfoliation_energy_from_a_better_stacking_meV_per_Å2": 23.4, "layer_band_gap_eV": 0.13, "layer_gap_is_direct": null, "layer_least_direct_gap_eV": 0.18, "layer_least_direct_gap_at": "k = (0.5, 0)", "layer_band_gap_hse06_eV": 0.07, "layer_band_gap_with_spin_orbit_eV": 0.13, "layer_ionisation_energy_eV": 4.97, "layer_electron_affinity_eV": 4.84, "layer_magnetic_order": "antiferromagnetic", "layer_thickness_between_outermost_nuclei_Å": 3.5, "layer_strain_when_freed_percent": {"least": -3.3, "greatest": 0.1}, "layer_spacing_in_the_crystal_Å": 6.49, "shortest_contact_between_layers_Å": 3.74}, "structure": {"free_layer": {"layer_group_in_its_standard_setting": "c2/m11", "cell": {"a": 7.411, "b": 9.493, "gamma": 101.21}, "columns": ["element", "x", "y", "height_Å", "moment_within_its_sphere_μB"], "atoms": [["Rh", 0.3285, 0.3131, -0.036, -0.01], ["Rh", 0.8285, 0.3131, -0.036, 0.01], ["Rh", 0.1715, 0.6869, 0.036, 0.01], ["Rh", 0.6715, 0.6869, 0.036, -0.01], ["V", 0.0, 0.0, 0.0, 1.38], ["V", 0.5, 0.0, 0.0, -1.38], ["Te", 0.2238, 0.8956, -1.748, 0.0], ["Te", 0.7238, 0.8956, -1.748, 0.0], ["Te", 0.0556, 0.2212, -1.731, -0.03], ["Te", 0.5556, 0.2212, -1.731, 0.03], ["Te", 0.3891, 0.5572, -1.411, 0.01], ["Te", 0.8891, 0.5572, -1.411, -0.01], ["Te", 0.1109, 0.4428, 1.411, -0.01], ["Te", 0.6109, 0.4428, 1.411, 0.01], ["Te", 0.4444, 0.7788, 1.731, 0.03], ["Te", 0.9444, 0.7788, 1.731, -0.03], ["Te", 0.2762, 0.1044, 1.748, 0.0], ["Te", 0.7762, 0.1044, 1.748, 0.0]], "relaxed_in": "r²SCAN+rVV10"}, "bulk_crystal": {"cell": {"a": 13.162, "b": 3.775, "c": 10.588, "beta": 118.28}, "sites": [["Rh", "4i", 0.3452, 0, 0.6838], ["V", "2a", 0, 0, 0], ["Te", "4i", 0.0038, 0, 0.7472], ["Te", "4i", 0.315, 0, 0.4175], ["Te", "4i", 0.3324, 0, 0.9246]], "relaxed_in": "r²SCAN+rVV10", "starting_structure": "a calculated one from the Alexandria database"}}, "ground_state": {"method": "r²SCAN+rVV10", "program": "dft", "energy_above_hull_meV_per_atom": 94, "magnetic_order": "antiferromagnetic"}, "notes_on_the_results": {"notes": ["By an estimate from runs of rigid layers, the crystal would gain 0.4 meV/Å² by sliding its layers to another stacking.", "The layer's gap comes out indirect, with its valence top at a point near k = (0.38, −0.31) and its conduction bottom at k = (0.5, 0), but by under 0.1 eV, too little for the method to settle.", "In HSE06, by the DFT code, at the same positions and without spin–orbit coupling, the layer's gap is 0.07 eV. The crystal's gap in HSE06 is zero.", "In the DFT code's r²SCAN+rVV10, the layer's gap is 0.13 eV with spin–orbit coupling and 0.13 eV without. The gaps alone don't show whether it has inverted the bands. The edges weren't searched for, so the gap with it may be narrower. The run with the coupling was started with the spins along the layer's normal.", "The cell given is the layer's magnetic one, with 2 times the area of its chemical cell.", "r²SCAN can give a metal moments that the real one lacks, so the layer's may be false, and so may the gap that it has with them.", "The remaining notes are on the crystal's structure and ground state.", "In its magnetic order, a distortion strains the crystal by up to 1.8% and shifts atoms by up to 0.08 Å, which is averaged out in the structure that is given."]}, "run_times": {"this_property": ["r²SCAN+rVV10 single point, 11 runs (18 atoms, spin-polarised): from 17 s (20 k-points, cell with vacuum) to 3.2 min (480 k-points) on 16 vCPUs, summing to 22 min.", "r²SCAN+rVV10 relaxation in a fixed cell, 6 runs (18 atoms, 48 k-points, spin-polarised, cell with vacuum): from 34 s to 96 s (both of those: 4 steps) on 16 vCPUs, summing to 5.8 min.", "r²SCAN+rVV10 single point with band energies, 6 runs (18 atoms, spin-polarised, cell with vacuum): from 30 s (12 k-points, bands at 15 k-points) to 3.2 min (20 k-points, bands at 118 k-points) on 16 vCPUs, summing to 13 min.", "HSE06 single point with band energies, 10 runs (18 atoms, spin-polarised): from 85 s (36 k-points, bands at 11 k-points) to 12 min (6 k-points, bands at 21 k-points, cell with vacuum) on 32 vCPUs, summing to 47 min.", "PBEsol+U single point, 8 runs (18 atoms, spin-polarised): from 11 s (6 k-points) to 34 s (4 k-points, cell with vacuum) on 4 vCPUs, summing to 3.3 min.", "PBEsol+U search for the lowest filling of the orbitals, 2 runs (18 atoms, spin-polarised, light settings): 1.9 min (6 k-points) and 6.0 min (4 k-points, cell with vacuum) on 4 vCPUs (AMD EPYC).", "r²SCAN+rVV10+SOC single point with band energies (18 atoms, 12 k-points, bands at 15 k-points, cell with vacuum): 1.8 min on 16 vCPUs (Intel Xeon).", "Together these used 37 vCPU-hours."]}}